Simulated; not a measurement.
{"formula": "MgIn2N2", "space_group": "R-3m", "property": "effective masses", "method": {"name": "r²SCAN without spin–orbit coupling or phonons, as the bare bands' conductivity masses, averaged over each edge's carriers at 300 K", "program": "The DFT code and BoltzTraP2 26.3.1"}, "notes": ["A carrier's mass is the harmonic mean over directions.", "The distance to the next band is the least at one k-point, among the states within 0.1 eV of the edge.", "Coordinates of k are in the reciprocal axes of the conventional cell."], "caution": "Some of these results are doubtful; see the notes after them.", "structure": {"cell": {"a": 3.305, "c": 23.084}, "sites": [["Mg", "3a", 0, 0, 0], ["In", "6c", 0, 0, 0.4391], ["N", "6c", 0, 0, 0.2769]], "relaxed_in": "r²SCAN", "starting_structure": "a calculated one from the Alexandria database"}, "values": {"electron_mass_mₑ": 0.098, "electron_masses_by_direction_mₑ": {"in the ab plane": 0.14, "along c": 0.061}, "electron_density_of_states_mass_mₑ": 0.098, "effective_density_of_conduction_states_at_300_K_per_cm3": 7.7e+17, "conduction_bottom_at": "zone-boundary point k = (0, 0, 1.5)", "distance_to_the_next_conduction_band_eV": 3.27, "hole_mass_mₑ": 0.54, "hole_masses_by_direction_mₑ": {"in the ab plane": 4.2, "along c": 0.2}, "hole_density_of_states_mass_mₑ": 3.8, "effective_density_of_valence_states_at_300_K_per_cm3": 1.8e+20, "valence_top_at": "near k = (0.07, 0.07, 1.5)", "distance_to_the_next_valence_band_eV": 0.29}, "ground_state": {"method": "r²SCAN", "program": "dft", "energy_above_hull_meV_per_atom": 12, "magnetic_order": "none"}, "notes_on_the_results": {"notes": ["The gap of these bands, 0.58 eV, is well under HSE06's with spin–orbit coupling, 1.05, so a light band's mass is probably too light.", "The remaining notes are on the crystal's structure and ground state.", "At its size, the gap in r²SCAN is typically 20 to 40% too narrow, by our tests, and can be under half the real one."], "on_the_method": {"known_error": "These bands' gap is far from HSE06's, which our tests don't cover, and a light band's mass can then be off by a factor of two or more."}}, "run_times": {"this_property": ["r²SCAN single point with band energies, 5 runs (5 atoms, 121 k-points): from 5 s (bands at 245 k-points) to 8 s (bands at 320 k-points) on 4 vCPUs (AMD EPYC), summing to 31 s.", "BoltzTraP2, band interpolation and Boltzmann transport (5 atoms, 4 bands, 561 irreducible k-points): 7 s on 4 vCPUs (AMD EPYC).", "Together these used 2.5 vCPU-minutes."]}}